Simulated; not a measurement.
{"formula": "RbMn2Cl5", "space_group": "Cmcm", "property": "lattice thermal conductivity", "of": {"temperature_K": 300}, "method": {"name": "the phonons' Boltzmann equation with three-phonon, four-phonon and isotope scattering but none by spins, and wave-like tunnelling between branches, on forces from r²SCAN+U+rVV10", "program": "The DFT code, phono3py 4.13 and FourPhonon 1.3, with our own scripts for the force constants", "known_error": "In our test of r²SCAN near 300 K on 7 crystals with such strongly damped phonons, it was typically a factor of 1.4 from the measured value, and mostly too low. None of those was a metal or a magnet, or held hydrogen."}, "notes": ["The crystal is taken as perfectly ordered, and any mixing of its elements on one kind of site, as in a solid solution, would usually lower the conductivity, and greatly if their masses differ widely.", "The conductivity is a mean over directions, for the perfect lattice as it is at 0 K, whether or not that survives to this temperature.", "The force constants were fitted to the forces in 46 randomly displaced supercells, with Born charges found by perturbation theory with PBEsol+U, on the crystal as relaxed in that, with a U of 3.9 eV on Mn.", "The strongest bonds set the cubic forces' share, which says little of a loosely held atom.", "The carriers' medians are weighted by the heat that each mode carries, and that of the free path needn't be the product of the other two. These medians follow whichever modes still carry the heat, so more scattering can raise them.", "Branches are counted from the lowest at each wavevector.", "The phonons' mesh has 450 wavevectors, and a listed mode's share of the heat is that of all its equivalent wavevectors together. The modes nearest Γ also stand for the longer waves that the mesh misses, so their shares, and those of the lowest frequencies, depend on the mesh.", "Tunnelling between branches is in the conductivity, and is left out of the shares of the heat and of the medians.", "An element's sites are numbered in the order in which the structure lists them.", "The heat capacity and the diffusivity too are the vibrations' alone.", "Wavevectors q are in the reciprocal axes of the conventional cell.", "The remaining notes are on the crystal's structure and ground state.", "In our tests on five chlorides and bromides, the gap in r²SCAN with a U was up to 1.5 eV too narrow.", "r²SCAN+U+rVV10 can choose the wrong magnetic order, or give one to a crystal that really has none."], "caution": "Some of these results are doubtful; see the notes after them.", "values": {"conductivity_W_per_m_K": 1.0, "conductivity_by_axis_W_per_m_K": {"a": 1.0, "b": 0.94, "c": 1.0}, "isotopically_pure_conductivity_W_per_m_K": 1.0, "conductivity_in_100_nm_grains_W_per_m_K": 0.86, "conductivity_by_axis_within_one_100_nm_grain_W_per_m_K": {"a": 0.92, "b": 0.78, "c": 0.87}, "frequency_below_which_heat_is_carried_in_100_nm_grains_cm-1": {"50%": 41, "90%": 127}, "percent_of_heat_by_the_lowest_three_branches_in_100_nm_grains": 57, "lattice_thermal_diffusivity_mm2_per_s": 0.63, "isochoric_heat_capacity_MJ_per_m3_K": 1.6, "heat_carriers": {"median_free_path_nm": 14, "median_speed_km_per_s": 2.0, "median_lifetime_ps": 4.6, "percent_of_heat_capacity_that_carries_half_the_heat": 0.65}, "frequency_below_which_heat_is_carried_cm-1": {"50%": 35, "90%": 112}, "percent_of_heat_by_frequency_cm-1": {"0 to 20": 22, "20 to 40": 35, "40 to 60": 17, "60 to 80": 7, "80 to 100": 6, "100 to 120": 4, "120 to 140": 2, "140 to 160": 2, "over 160": 5}, "percent_of_heat_by_branch": {"1": 25, "2": 21, "3": 19, "4": 4, "5": 6, "6": 1, "7 to 48": 24}, "modes_that_carry_the_most_heat": [{"branch": 2, "at": "q = (0, 1/5, 0)", "equivalent_wavevectors": 2, "frequency_cm-1": 12, "speed_km_per_s": 2.1, "lifetime_ps": 67, "percent_of_heat": 3.2}, {"branch": 1, "at": "q = (0, 0, 1/5)", "equivalent_wavevectors": 2, "frequency_cm-1": 10, "speed_km_per_s": 2.0, "lifetime_ps": 74, "percent_of_heat": 2.8}, {"branch": 3, "at": "q = (0, 1/5, 1/5)", "equivalent_wavevectors": 4, "frequency_cm-1": 29, "speed_km_per_s": 3.7, "lifetime_ps": 11, "percent_of_heat": 2.8}, {"branch": 1, "at": "q = (1/9, 0, 0)", "equivalent_wavevectors": 2, "frequency_cm-1": 14, "speed_km_per_s": 2.0, "lifetime_ps": 45, "percent_of_heat": 2.5}, {"branch": 3, "at": "q = (0, 0, 1/5)", "equivalent_wavevectors": 2, "frequency_cm-1": 23, "speed_km_per_s": 4.2, "lifetime_ps": 15, "percent_of_heat": 2.5}, {"branch": 3, "at": "q = (0, 1/5, 0)", "equivalent_wavevectors": 2, "frequency_cm-1": 21, "speed_km_per_s": 3.6, "lifetime_ps": 17, "percent_of_heat": 2.5}, {"branch": 3, "at": "q = (1/9, 1/5, 1/5)", "equivalent_wavevectors": 8, "frequency_cm-1": 42, "speed_km_per_s": 3.8, "lifetime_ps": 4.4, "percent_of_heat": 2.4}, {"branch": 1, "at": "q = (0, 1/5, 0)", "equivalent_wavevectors": 2, "frequency_cm-1": 11, "speed_km_per_s": 1.9, "lifetime_ps": 57, "percent_of_heat": 2.3}], "heat_capacity_weighted_anharmonic_linewidth_percent_of_frequency": 7.3, "cubic_forces_at_classical_thermal_displacements_percent_of_harmonic": 24, "four_phonon_percent_of_heat_carrying_phonons_scattering": 14, "tunnelling_percent_of_conductivity": 27}, "structure": {"cell": {"a": 5.289, "b": 11.675, "c": 12.788}, "sites": [["Rb", "4c", 0, 0.0045, 0.25], ["Mn", "8f", 0, 0.3532, 0.0578], ["Cl", "4c", 0, 0.2887, 0.25], ["Cl", "8f", 0, 0.1614, 0.5349], ["Cl", "8f", 0, 0.4459, 0.6183]], "relaxed_in": "r²SCAN+U+rVV10 (U = 1.7 eV on Mn)", "starting_structure": "a calculated one from the Alexandria database"}, "ground_state": {"method": "r²SCAN+U+rVV10", "program": "dft", "energy_above_hull_meV_per_atom": 37, "magnetic_order": "antiferromagnetic"}, "notes_on_the_results": {"notes": ["The forces are those of the antiferromagnetic state that was calculated, at 0 K. Its spins then have less symmetry than the crystal, so the fit averages the force constants over their domains, and misses the harmonic forces by 0.4%. Heat that the spins carry is left out, and so is their scattering of phonons. That scattering would lower the lattice's part, above all where the spins are disordered. In our test at 300 K, MnF₂, MnO and MnTe, and NiO and Fe₂O₃ with a U, came out at 0.7 to 1.4 times their measured conductivities, but Cr₂O₃ at 3.4 times.", "The conductivity would be 12% higher without four-phonon scattering, and unchanged in the relaxation-time approximation.", "Our own correction for the longest sound waves, which phono3py's mesh samples poorly, gives 11% of the conductivity.", "The grains' walls are taken to scatter every phonon. The conductivity in grains includes 0.28 W/(m K) of tunnelling, which was calculated again with the walls' scattering added to the modes' widths. The values by axis within one grain include tunnelling.", "Tunnelling isn't calculated again for the mean values without four-phonon scattering and with one isotope of each element, but is held at 0.28 W/(m K).", "By the fitted force constants, the lowest optical mode at Γ is 40 cm⁻¹, moving the atoms mostly along b, with 61% of its kinetic energy on Cl (32% on Cl2 and 26% on Cl3) and 38% on Mn; and the lowest mode of the waves that double the cell, at q = (0, 0, 1/2), is 25 cm⁻¹, moving the atoms mostly along b, with 48% of its kinetic energy on Cl (21% on Cl2 and 20% on Cl3), 31% on Mn and 21% on Rb. Under 40 cm⁻¹ the fit can be off by tens of cm⁻¹, and can hide a weak instability. A mode can be low because its atoms are heavy, so these shares needn't show which atom is held most loosely.", "At 300 K its phonons are strongly damped. Heat then also shifts their frequencies, which is left out, and can change the value by a third or more.", "A separate calculation of its harmonic spectrum, by frozen waves, found no imaginary mode at its own wavevectors."]}, "run_times": {"this_property": ["Drawing of randomly displaced supercells: 2 s on 4 vCPUs (AMD EPYC).", "r²SCAN+U+rVV10 single point, 50 runs (spin-polarised): from 13 s (96 atoms, 2 k-points) to 2.6 min (160 atoms, 2 k-points) on 16 vCPUs, summing to 47 min.", "PBEsol+U single point (32 atoms, 12 k-points, spin-polarised): 49 s on 4 vCPUs (Intel Xeon).", "PBEsol+U single point (32 atoms, 48 k-points, spin-polarised): 34 s on 16 vCPUs (Intel Xeon).", "PBEsol+U relaxation (32 atoms, 12 k-points, spin-polarised, 5 steps): 25 s on 16 vCPUs (Intel Xeon).", "PBEsol+U single point with band energies, 2 runs (32 atoms, 48 k-points, spin-polarised): 20 s (bands at 22 k-points) and 97 s (bands at 64 k-points) on 16 vCPUs.", "PBEsol+U DFPT permittivity and Born charges with their ground state (32 atoms, 12 k-points, further k-points of its own for the field's response, spin-polarised): 1.7 min on 16 vCPUs (Intel Xeon).", "phono3py and FourPhonon, phonon Boltzmann transport with three-phonon scattering and randomly sampled four-phonon processes, after a fit of force constants to given forces (16 atoms, 450 three-phonon q-points): 3.0 min on 16 vCPUs (AMD EPYC).", "Together these used 15 vCPU-hours."]}}